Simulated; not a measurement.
{"formula": "VPO4", "space_group": "Pnma", "property": "relaxed structure and formation energy", "method": {"name": "r²SCAN+U (U = 1 eV on V)", "program": "dft", "known_error": "On oxides and halides with a U in our tests, it missed measured formation enthalpies by 0.03 eV per atom and volumes by 1% on average. Its competing phases and elements may have used any of our builds. Put on one zero, their energies agreed within 0.13 meV per atom in nine of ten, but about one magnetic run in fifty ended in another state."}, "notes": ["A learned potential took the relaxation's first steps, and DFT finished it. No distortion of lower symmetry was looked for, except any that an order of spins or orbitals brings, so the crystal may be unstable against one.", "The hull is built from a list of measured and predicted phases of these elements, in the same method. Most of those were relaxed by a learned potential and then loosely by DFT, which in a few left the potential's cell as it was.", "The energies of the metals with a U, and of O₂, F₂ and Cl₂, each have a shift that is fitted to measured formation enthalpies.", "A label such as O1 counts that element's sites, in the structure's order.", "The formation energy is relative to V's fitted energy, black P (measured enthalpies usually start from red P or else from white P, which lies higher) and O₂'s fitted energy.", "In our tests on oxides, the gap in r²SCAN with a U missed measured ones by 0.5 eV on average, and was about as often too wide as too narrow.", "r²SCAN+U can choose the wrong magnetic order, or give one to a crystal that really has none."], "caution": "Some of these results are doubtful; see the notes after them.", "values": {"formation_energy_eV_per_atom": -2.535, "energy_above_hull_meV_per_atom": 38, "band_gap_eV": 1.42, "gap_is_direct": false, "least_direct_gap_eV": 1.49, "density_g_per_cm3": 3.46, "volume_Å3_per_atom": 11.67, "magnetic_order": "antiferromagnetic", "kind_of_order_is_decided_in_this_method": true, "net_moment_μB_per_formula_unit": 0.0, "dimensions_of_bonding": 3, "is_polar": false, "nearest_neighbours_Å": {"P–O": 1.51, "V–O": 1.92}, "neighbours": {"V": "6 O at 1.92 to 2.10 Å [VO₆ octahedron, angles 70 to 109°]", "P": "4 O (2 at 1.51 and 2 at 1.57 Å)", "O1": "1 P at 1.51 Å and 1 V at 1.95 Å (P–O–V 145°)", "O2": "1 P at 1.51 Å and 1 V at 1.92 Å (P–O–V 142°)", "O3": "1 P at 1.57 Å and 2 V at 2.07 and 2.10 Å"}, "shortest_distances_of_other_pairs_Å": {"V–V": 3.8}, "lowest_mixture_of_other_formulas": [{"formula": "V4(P2O7)3", "space_group": "Pnma", "share_of_atoms": 0.646, "formation_energy_eV_per_atom": -2.512, "structure_is_from": "the Materials Project"}, {"formula": "V4O3(PO4)2", "space_group": "P-1", "share_of_atoms": 0.354, "formation_energy_eV_per_atom": -2.559, "structure_is_from": "our own calculations"}], "energy_above_that_mixture_meV_per_atom": -7}, "measured": ["Measured on VPO4 (Cmcm): volume 10.65 Å³/atom (diffraction)."], "structure": {"cell": {"a": 9.925, "b": 5.793, "c": 4.873}, "sites": [["V", "4c", 0.2321, 0.25, 0.0227], ["P", "4c", 0.4041, 0.25, 0.5899], ["O", "4c", 0.0538, 0.25, 0.8552], ["O", "4c", 0.3762, 0.25, 0.2855], ["O", "8d", 0.1692, 0.5451, 0.2396]], "relaxed_in": "r²SCAN+U (U = 1 eV on V)", "before_relaxation": {"source": "a calculated one from the Alexandria database", "space_group": "Pnma", "cell": {"a": 10.07, "b": 5.895, "c": 4.958}, "sites": [["V", "4c", 0.2309, 0.25, 0.0224], ["P", "4c", 0.4029, 0.25, 0.5883], ["O", "4c", 0.0516, 0.25, 0.8579], ["O", "4c", 0.3747, 0.25, 0.287], ["O", "8d", 0.1697, 0.5467, 0.2378]]}}, "notes_on_the_results": {"notes": ["Through its 6 O, V shares an edge with 1 P, and corners with 4 V (V–O–V 131°) and 4 P. Through its 4 O, P shares an edge with 1 V, and corners with 4 V.", "The crystal lies 38 meV per atom above another structure of this formula, a measured one (COD 8103857) in space group Cmcm. That structure has a formation energy of −2.574 eV per atom and 10.8 Å³ per atom, and is listed with 12 atoms in its primitive cell. On its own mesh of k-points, that structure's gap is 1.7 eV in r²SCAN+U (a full calculation may find another magnetic order, and a gap that differs by about 1 eV).", "Occupations of the d shells' natural orbitals, out of 1 for each spin, with U = 1 eV on V: V, majority 0.99 × 2, 0.22, 0.20, 0.16 and minority 0.19, 0.17, 0.11, 0.07, 0.06.", "The electrons with a U may settle in several states, and this is the lowest that a search found in this cell.", "The band gap is indirect, from a point near k = (0.45, 0.41, 0) to the zone-boundary point k = (0.5, 0, 0). The least direct gap lies at a point near k = (0.45, 0.34, 0). Here k is in the reciprocal axes of the conventional cell."]}, "run_times": {"relaxation_and_ground_state": ["The learned potential PET-OMat, first guess at the structure, which DFT may not use (24 atoms): 12 s on 4 vCPUs (AMD EPYC).", "r²SCAN+U single point, 11 runs (24 atoms): from 11 s (36 k-points, light settings) to 33 s (36 k-points, spin-polarised, light settings) on 4 vCPUs (AMD EPYC), summing to 4.0 min.", "r²SCAN+U single point, 10 runs (spin-polarised): from 8 s (48 atoms, 16 k-points, light settings) to 27 s (24 atoms, 144 k-points) on 16 vCPUs (AMD EPYC), summing to 2.4 min.", "r²SCAN+U search for the lowest filling of the orbitals, 2 runs (24 atoms, 12 k-points, spin-polarised, light settings): 22 s to 3.5 min each on 4 vCPUs (AMD EPYC).", "r²SCAN+U relaxation (24 atoms, 36 k-points, spin-polarised, 6 steps): 14 s on 16 vCPUs (AMD EPYC).", "r²SCAN+U single point with band energies, 3 runs (24 atoms, 144 k-points, spin-polarised): from 20 s (bands at 27 k-points) to 53 s (bands at 74 k-points) on 16 vCPUs (AMD EPYC), summing to 1.8 min.", "Together these used 1.7 vCPU-hours."]}}